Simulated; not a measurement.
{"formula": "RbNaAl2Br8", "space_group": "R-3", "property": "orbital make-up of the electronic states", "method": {"name": "r²SCAN+rVV10, with Löwdin's projections of the states", "program": "our DFT code", "known_error": "In our tests on 61 crystals, our DFT code and VASP agreed within 0.05 eV on a centre and 1 point on a share nine times in ten, but another choice of orbitals often changes a share by 10 to 60% of itself, and typically moves a centre by 0.1 eV, or by 0.3 for an early metal's d and 0.7 for a metal's p."}, "notes": ["Our DFT code projects the states on free atoms' orbitals, made orthogonal by Löwdin's method, and our own script averages over energy, so counts and shares are approximate.", "A shell's centre is the mean energy of the middle 80% of its filled states, over all its element's atoms, and its marks are the means around their 10% and 90% points. Its count includes its share of the bonds, so a formally empty shell has one too.", "Energies are from the valence-band top, and states are counted down to −17 eV. A shell may have gaps between its marks, so its centre is a mean and needn't be a level. Weight in a distant band can pull a mark far out, and the centre too.", "The shares of the highest filled and the lowest empty state are means over any states that are degenerate with them. Those within 0.3 eV can differ, since a flatter band nearby can outweigh that state.", "These states are calculated without spin–orbit coupling, which would split Br 4p and Rb 4p.", "The remaining notes are on the crystal's structure and ground state.", "The gap of a halide in r²SCAN+rVV10 is typically 25 to 35% too narrow, by our tests."], "caution": "Some of these results are doubtful; see the notes after them.", "structure": {"cell": {"a": 6.745, "c": 28.759}, "sites": [["Rb", "3a", 0, 0, 0], ["Na", "3b", 0, 0, 0.5], ["Al", "6c", 0, 0, 0.2521], ["Br", "6c", 0, 0, 0.3322], ["Br", "18f", -0.0032, 0.3535, 0.4398]], "relaxed_in": "r²SCAN+rVV10", "starting_structure": "a calculated one from the Alexandria database"}, "values": {"filled_shells": {"Rb 4p": {"electrons_per_atom": 6.0, "centre_eV": -9.11, "lower_mark_eV": -9.1, "upper_mark_eV": -9.1}, "Al 3p": {"electrons_per_atom": 1.6, "centre_eV": null, "lower_mark_eV": null, "upper_mark_eV": -1.7}, "Br 4p": {"electrons_per_atom": 5.5, "centre_eV": -1.22, "lower_mark_eV": -3.0, "upper_mark_eV": -0.1}}, "shares_within_0.3_eV_of_the_valence_band_top_percent": {"Br 4p": 99, "the rest": 1}, "shares_within_0.3_eV_of_the_conduction_band_bottom_percent": {"Br 4p": 12, "Al 3p": 1, "the rest": 87}, "shares_of_the_highest_filled_state_percent": {"Br 4p": 99, "the rest": 1}, "shares_of_the_lowest_empty_state_percent": {"Br 4p": 10, "the rest": 90}}, "ground_state": {"method": "r²SCAN+rVV10", "program": "our DFT code", "energy_above_hull_meV_per_atom": 0, "magnetic_order": "none"}, "notes_on_the_results": {"notes": ["Part of Al 3p lies far down, among the s bands, which pull its lower mark down to −13.6 eV, and can pull its centre too, which comes out at −6.19 eV, so neither is given as a value.", "The highest energy at which Rb 4p holds most of the states is −9.09 eV, and the next band begins 4.65 eV above that.", "The rest of the states lies in shells that aren't named, such as most elements' outer s, or in no orbital, as between the atoms. At the conduction-band bottom it is so large that the named shells are a poor description. Most metals' empty p shells aren't projected on, so their neighbours' counts and shares take in part of that weight."]}, "run_times": {"this_property": ["Our DFT code, r²SCAN+rVV10 single point with density of states (12 atoms, 5×5×5 k-mesh, 10×10×10 k-mesh for the density of states): 31 s on 16 vCPUs (AMD EPYC)."]}}